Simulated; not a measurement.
{"fragment": "SiH3SiHSiH3", "formula": "Si3H7", "covered_by": "Cl*, 14 in the cell, or 9.1 a nm²", "face": "NbSi₂(10-12)", "about": "Part of a network of reactions for the thermal atomic layer deposition of NbSi2 on itself. The slab was cut from the crystal at rev-vdW-DF2's lattice (a = 4.810, c = 6.607 Å), and is 7.6 Å thick, with its lowest 52% of atoms held and Si outermost. In rev-vdW-DF2 it had the lowest surface energy, by only 1 to 3%, of 24 endings of 6 low-index faces that aren't polar, each in its smallest cell, at chemical potentials midway between those of the film's equilibria with its two neighbouring solids. In rev-vdW-DF2's tests of this slab with Cl, CO and an adatom, a finer k-mesh than the energies' moved an energy of adsorption by up to 0.006 eV (0.5%), a wider cell (where the site was the same) by 0.01 eV (1.0%), and more held layers by 0.03 eV (2.5%), where the percentages are of those energies' mean size.", "method": "Plane-wave PAW DFT in our DFT code. rev-vdW-DF2 made the structures and vibrations, from starts that learned potentials proposed, and r²SCAN+rVV10, optB88-vdW and RPBE are single points on those structures. optB88-vdW is close kin to rev-vdW-DF2, so their agreement shows little. RPBE has no dispersion, so it binds large fragments too weakly, to the slab and to each other. A star marks what is adsorbed. Energies are electronic, with no zero-point energy unless they say so. PET-MAD ran with D3 dispersion. The slab is Nb27Si60, with its lowest 45 atoms held, in a cell of 1.53 nm² by 27.5 Å, with a dipole correction. Its k-mesh is 2×2 shifted for structures and 3×3 shifted for energies, which are extrapolated from a Gaussian smearing of 0.2 eV. Each energy had a search for lower electronic states. rev-vdW-DF2's also tested for a magnet, and the other methods have spin only where it found one. In a bond or a structure the slab's atoms are marked (s) and the layer's (l), and z is from the slab's highest atom under the layer alone. Atoms count as bonded within 1.22 times the sum of their covalent radii plus 0.1 Å, and hollows of different stacking aren't told apart. Wavenumbers are with the slab held still, so by the reduced mass the stretch of a bond to one of its atoms is too low, by up to about half where that atom is much the lighter. The layer is held still too, so the stretch of a heavy atom's bond to one of its light atoms can be several times too low. The layer's copies are spectators, and whatever the equation names is added to them. Every structure has that same count, which stay whole on the slab but are arranged anew, and its energy is taken against the layer alone, as its own search arranged it, which needn't be the lowest way. What is added can squeeze the spectators into the rest of a small cell, which can cost more than on a wide face at this coverage. Only a metal atom that is added, bare or in a complex, may bond to spectators, and not if one of its ligands is their like. Any other bond to one counts as another species, and so as another step. Whether such a layer would form, or last at a process's temperature, isn't tested here.", "the_layer_alone_in_rev-vdW-DF2": {"copies_by_their_bonds": {"Cl to 1 Nb and 1 Si": 9, "Cl to 1 Si": 4, "Cl to 2 Nb": 1}, "it_rebuilds_the_face": "It moves atoms of the slab by up to about 1.6 Å."}, "known_errors": ["Against 9 binding energies of H, O and small molecules on Ru, Rh and Ir, derived from measurements, the mean absolute error was 0.33 eV (29% of the mean size) in rev-vdW-DF2, 0.49 (43%) in r²SCAN+rVV10, 0.33 (29%) in optB88-vdW and 0.29 (25%) in RPBE. In rev-vdW-DF2, all of them were too strong. RPBE's error is mostly that of NH₃ and two alkanes, which it binds too weakly or not at all. In rev-vdW-DF2, 7 differences between them of over 0.2 eV (0.61 on average) were 25% off, and 100% had the right sign. So rev-vdW-DF2 missed our pass mark (0.2 eV and 25%, with differences under 50% off and 85% right in sign). Trends between faces are barely tested. No measured case had a halogen, a precursor or a large ligand, or was on Mo or a compound.", "That check is of clean faces. Among spectators only two values were checked, water's binding among O on Ru and CO's barrier to burning among O on Rh (with 0.44 of a layer, against the measured 0.5), and the mean absolute error was 0.18 eV (20% of the mean size) in rev-vdW-DF2, 0.33 (37%) in r²SCAN+rVV10, 0.18 (21%) in optB88-vdW and 0.27 (30%) in RPBE. These are too few for a pass.", "A lower arrangement may exist. A fragment that is no step's reactant has seldom had such a start.", "Of 161 random states and tops on covered faces, a search twice as long from another seed found one lower by over 0.1 eV for 29 (18%), by 1.12 eV at most, and only a higher one for 25. It found one for 1 of the 2 that had none.", "In 14 random cases with no spin in the narrower cells, VASP's r²SCAN+rVV10 gave the saddles' heights over their two ends within 0.008 eV of this program's on average (1.0% of their mean size), and 0.04 eV at worst."], "search": "The learned potential PET-MAD relaxed 118 starts, and then 64 changes to the lowest. Some were set aside, as a spectator rose out of contact with the slab (30 starts); it bonded to a spectator (15 starts); it broke up (8 starts); one of the slab's atoms left its site (7 starts). Another learned potential relaxed the lowest again. DFT relaxed 3 of the proposed structures.", "reaction": "3 SiH4(g) → SiH3SiHSiH3* + 2.5 H2(g)", "its_energy_eV": {"covered": {"r²SCAN+rVV10": 0.18, "optB88-vdW": -0.06, "RPBE": 1.35, "signs": "differ"}, "clean": {"rev-vdW-DF2": -1.65, "r²SCAN+rVV10": -1.71, "optB88-vdW": -1.25, "RPBE": -0.55}}, "rise_from_the_clean_face_eV": {"r²SCAN+rVV10": 1.89, "optB88-vdW": 1.19, "RPBE": 1.9, "signs": "agree"}, "in_rev-vdW-DF2": {"bonded": "Si to 1 Si", "bonded_on_the_clean_face": "Si to 1 Nb and 2 Si; H to 1 Nb (×3); Si to 2 Nb and 2 Si", "bonds_to_the_slab_Å": {"Si5–Si(s)": [2.39]}, "own_bonds_Å": {"Si1–H2": 1.49, "Si1–H3": 1.5, "Si1–H4": 1.49, "Si1–Si5": 2.35, "Si5–H6": 1.49, "Si5–Si7": 2.36, "Si7–H8": 1.49, "Si7–H9": 1.49, "Si7–H10": 1.5}, "bader_charge_e": 0.31, "bader_charges_e": {"Si1": 2.06, "Si5": 0.68, "Si7": 2.0}, "work_function_eV": {"the_layer_alone": 5.21, "with_it": 5.14}, "wavenumbers_cm-1": "50 63 79 104 121 138 162 196 237 406 410 436 492 501 550 664 684 826 851 905 911 912 919 2134 2140 2160 2166 2171 2185 2197", "to_the_nearest_spectators_Å": ["H4–Cl(l) 2.84", "H6–Cl(l) 2.86", "H8–Cl(l) 2.91"], "structure_Å": "Si1 0.00 0.00 3.98; H2 -0.80 1.23 4.21; H3 -0.05 -0.83 5.22; H4 1.41 0.33 3.66; Si5 -1.08 -1.38 2.41; H6 -0.44 -2.72 2.45; Si7 -3.25 -1.60 3.31; H8 -4.20 -2.30 2.41; H9 -3.78 -0.27 3.69; H10 -3.06 -2.42 4.55; Si(s) -1.26 -0.71 0.12; Cl(l) 2.56 0.20 1.07; Cl(l) -0.89 -4.77 0.51; Cl(l) -3.61 -3.61 -0.13"}, "doubts": ["Some of these results are doubtful; see the notes after them."], "notes_on_the_results": {"doubts": ["SiH3SiHSiH3*, with the layer, moves an atom of the slab by about 1.75 Å, so it doesn't simply lie on the face as that was cut.", "In rev-vdW-DF2 2 of 5 starts of SiH3SiHSiH3* on the clean face didn't stay as they were. The lowest of those became SiH3SiHSiH2* + H*, 0.54 eV below the given state, which may be short-lived."]}, "run_times": ["a search for a fragment's layers with the learned potential PET-MAD (107 atoms): 3,596 s on 16 vCPUs (AMD EPYC).", "anneals by molecular dynamics, and relaxations with a learned potential, and not DFT (101 atoms): 86 s on one shared H100.", "relaxations with a learned potential, and not DFT, 2 runs (101 to 111 atoms): 1 s each on one shared H100.", "rev-vdW-DF2 relaxation of a slab in our DFT code, 8 runs (101 to 111 atoms): 80 to 213 s each on 16 vCPUs (AMD EPYC).", "rev-vdW-DF2 single point on a slab in our DFT code, with a search for lower electronic states, 4 runs (101 to 111 atoms): 29 to 909 s each on 16 vCPUs (AMD EPYC, Intel Xeon).", "a search for a fragment's poses with the learned potential PET-MAD (97 atoms): 705 s on 16 vCPUs (AMD EPYC).", "a search for a fragment's poses among spectators with the learned potential PET-MAD (111 atoms): 738 s on 16 vCPUs (AMD EPYC).", "r²SCAN+rVV10 single point on a slab in our DFT code, with a search for lower electronic states, 2 runs (101 to 111 atoms): 146 to 157 s each on 16 vCPUs (AMD EPYC).", "optB88-vdW single point on a slab in our DFT code, with a search for lower electronic states, 2 runs (101 to 111 atoms): 59 to 201 s each on 16 vCPUs (AMD EPYC, Intel Xeon).", "RPBE single point on a slab in our DFT code, with a search for lower electronic states, 2 runs (101 to 111 atoms): 46 to 82 s each on 16 vCPUs (AMD EPYC, Intel Xeon).", "rev-vdW-DF2 force constants of an adsorbate by finite differences in our DFT code, 2 runs (111 atoms): 444 to 459 s each on 16 vCPUs (AMD EPYC)."]}